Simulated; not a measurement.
{"formula": "Gd2Si2O7", "space_group": "Pnma", "property": "relaxed structure and formation energy", "method": {"name": "r²SCAN", "program": "dft", "known_error": "On oxides and halides in our tests, it missed measured formation enthalpies by 0.07 eV per atom and volumes by 1% on average. Its competing phases and elements may have used one too. Put on one zero, their energies agreed within 0.13 meV per atom in nine of ten, but about one magnetic run in fifty ended in another state."}, "notes": ["A learned potential took the relaxation's first steps, and DFT finished it. No distortion of lower symmetry was looked for, except any that an order of spins or orbitals brings, so the crystal may be unstable against one.", "The hull is built from a list of measured and predicted phases of these elements, in the same method. Most of those were relaxed by a learned potential and then loosely by DFT, which in a few left the potential's cell as it was.", "A label such as Si1 counts that element's sites, in the structure's order.", "The formation energy is relative to ferromagnetic hcp Gd, diamond Si and O₂ molecules.", "The gap in r²SCAN is typically 20 to 30% too narrow, by our tests.", "r²SCAN can choose the wrong magnetic order, or give one to a crystal that really has none."], "caution": "Some of these results are doubtful; see the notes after them.", "values": {"formation_energy_eV_per_atom": -3.442, "energy_above_hull_meV_per_atom": 0, "cohesive_energy_eV_per_atom": 6.83, "band_gap_eV": 4.96, "gap_is_direct": true, "least_direct_gap_eV": 4.96, "density_g_per_cm3": 5.51, "volume_Å3_per_atom": 13.23, "magnetic_order": "antiferromagnetic", "kind_of_order_is_decided_in_this_method": false, "net_moment_μB_per_formula_unit": 0.0, "dimensions_of_bonding": 3, "is_polar": false, "nearest_neighbours_Å": {"Si–O": 1.61, "Gd–O": 2.26}, "neighbours": {"Gd": "7 O at 2.26 to 2.54 Å", "Si1 and Si2": "4 O at 1.61 to 1.68 Å [SiO₄ tetrahedron, angles 100 to 117°]", "O1": "2 Si at 1.67 and 1.68 Å (158° apart) and 2 Gd at 2.54 Å", "O2, O3, O4 and O5": "1 Si at 1.61 to 1.62 Å and 2 Gd at 2.26 to 2.49 Å"}, "shortest_distances_of_other_pairs_Å": {"Gd–Si": 3.17, "Si–Si": 3.28, "Gd–Gd": 3.85}, "lowest_mixture_of_other_formulas": [{"formula": "Gd2SiO5", "space_group": "P2_1/c", "share_of_atoms": 0.727, "formation_energy_eV_per_atom": -3.57, "structure_is_from": "the Materials Project"}, {"formula": "SiO2", "space_group": "P3_221", "share_of_atoms": 0.273, "formation_energy_eV_per_atom": -3.021, "structure_is_from": "the Materials Project"}], "energy_above_that_mixture_meV_per_atom": -22}, "measured": ["Measured at an unlisted temperature, in space group Pna2_1: a = 13.870 Å, b = 5.073 Å and c = 8.330 Å (Smolin and Shepelev, Acta Crystallographica B, 1970; COD 9011106). The relaxed volume is 0.7% smaller. The relaxed crystal is more symmetric than the measured one: its cell's shape differs by strains of up to 0.3%, and its atoms are displaced by up to 0.06 Å.", "Measured on Gd2Si2O7 (phase not stated): density 5.34 g/cm³.", "Measured on Gd2Si2O7 (Pna21): density 5.33 g/cm³ (directly measured density).", "Measured on Gd2Si2O7 (P-1): volume 12.29 Å³/atom (diffraction)."], "structure": {"cell": {"a": 13.864, "b": 8.29, "c": 5.066}, "sites": [["Gd", "8d", 0.1255, 0.0082, 0.1617], ["Si", "4c", 0.18, 0.25, 0.6233], ["Si", "4c", 0.461, 0.25, 0.1237], ["O", "4c", 0.0796, 0.25, 0.442], ["O", "4c", 0.1546, 0.25, 0.9328], ["O", "4c", 0.4011, 0.25, 0.8503], ["O", "8d", 0.0471, 0.584, 0.7891], ["O", "8d", 0.2317, 0.0883, 0.5162]], "relaxed_in": "r²SCAN", "before_relaxation": {"source": "a measured one from the Crystallography Open Database", "space_group": "Pna2_1", "cell": {"a": 13.87, "b": 5.073, "c": 8.33}, "sites": [["Gd", "4a", 0.1256, 0.1626, 0], ["Gd", "4a", 0.1255, 0.1627, 0.4842], ["Si", "4a", 0.039, 0.6253, 0.7357], ["Si", "4a", 0.1795, 0.6256, 0.2364], ["O", "4a", 0.0456, 0.7882, 0.9065], ["O", "4a", 0.0472, 0.7858, 0.5725], ["O", "4a", 0.0789, 0.4443, 0.2307], ["O", "4a", 0.0988, 0.3526, 0.7419], ["O", "4a", 0.1543, 0.9294, 0.2324], ["O", "4a", 0.2285, 0.5231, 0.0735], ["O", "4a", 0.2342, 0.5143, 0.3989]]}}, "notes_on_the_results": {"notes": ["The lowest orders that were compared lie within 1 meV per magnetic atom of each other, so in this method the crystal would order only below about 10 K, if at all, unless other pairs of spins couple more strongly.", "The crystal's relaxation began in space group Pna2_1 with 44 atoms in the primitive cell, and ended within 0.03 Å of the higher symmetry of space group Pnma.", "Through its 7 O, Gd shares edges with 2 Gd and 2 Si, and corners with 3 Gd and 4 Si. Through its 4 O, each Si shares edges with 2 Gd, and corners with 4 Gd and 1 Si (Si–O–Si 158°).", "Another structure of this formula, a measured one (COD 8103805) in space group P-1, lies 2 meV per atom below the crystal, which counts as a tie, and its volume is about 7% smaller.", "The relaxed crystal is itself among the listed phases, one from the Materials Project, and the Materials Project or the COD lists a sample in its space group.", "The magnetic order is undecided, since the lowest states are too close to rank with confidence.", "The band gap is direct, at Γ. The conduction bands are as low at the zone-boundary point k = (0, 0, 0.5), to within 0.01 eV. Here k is in the reciprocal axes of the conventional cell."]}, "run_times": {"relaxation_and_ground_state": ["The learned potential PET-OMat, first guess at the structure, which DFT may not use (44 atoms): 11 s on 4 vCPUs (AMD EPYC).", "r²SCAN single point (44 atoms, 24 k-points, spin-polarised): 1.8 min on 4 vCPUs (Intel Xeon Platinum 8488C).", "r²SCAN single point, 34 runs (spin-polarised, light settings): from 11 s to 37 s (both of those: 44 atoms, 24 k-points) on 16 vCPUs, summing to 13 min.", "r²SCAN single point (44 atoms, 72 k-points, spin-polarised): 6 s on one H100 GPU.", "r²SCAN relaxation, 3 runs (44 atoms, 24 k-points, spin-polarised): from 48 s (7 steps) to 73 s (6 steps) on 16 vCPUs (AMD EPYC), summing to 2.9 min.", "r²SCAN relaxation, 2 runs (44 atoms, 72 k-points, spin-polarised, 2 steps): 5 s each on one H100 GPU.", "r²SCAN single point with band energies, 2 runs (44 atoms, 72 k-points, spin-polarised): 76 s (bands at 27 k-points) and 2.5 min (bands at 100 k-points) on 16 vCPUs (AMD EPYC).", "Together these used 5.3 vCPU-hours and 16 s of an H100."]}}